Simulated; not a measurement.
{"film": "amorphous In–Ga oxide (In:Ga = 2:1)", "defect": "one or two trapped holes", "series": "Trapped holes in amorphous In–Ga oxide (In:Ga = 2:1), from site to site", "method": "Plane-wave PAW DFT in our DFT code, at the one k-point (¼, ¼, ¼) and at the film's own fixed lattice. r²SCAN found the structures, with the middle of a smooth cutoff at 330 eV in the searches and then at 540 eV. HSE06, DD-PBE0 and HISS are single points at those structures, at 510 eV. DD-PBE0 has 1/ε∞ = 0.259 of exact exchange, by the film's calculated ε∞, and HISS is a double range-separated hybrid. An even number of electrons was relaxed without spin, and then tested for a lower magnetic state in r²SCAN, but not in the hybrids. \"HSE06, relaxed\" is no single point, but has each structure converged again in HSE06. At each charge DFT relaxed starting structures about the site. Where a first round of those gave a form of the wanted sort, with an even number of electrons, a learned potential proposed more. The lowest form of that sort was taken, which needn't be the lowest in the cell. Where hops were searched, it then settled, step by step, into any lower minimum that it reaches with its charge kept, either over less than 0.2 eV or, if that minimum is no hop away, by a way no higher than its lowest hop. The film wasn't annealed about it. No atom comes or goes, and charge 0 is the perfect film. At +2 two O are bonded, as a peroxide. The first starts lay within about 3.5 Å of the chosen O, and were followed wherever they relaxed to. At +1 one hole is trapped, within 4.2 Å of the chosen O, and may lie on other atoms. A single hole counts as trapped if two atoms have at least 0.45 of its spin in r²SCAN, by Hirshfeld's moments. r²SCAN tends to spread a hole, and to distort the film too little about it. It may find none where a hybrid would, and the hybrids' single points may bind one too weakly. That, or a missed form, would make the correlation energy U too low. So a hole was also relaxed in HSE06 directly, with the metals pushed back from one O near the defect, and the spin set there. It began from r²SCAN's lowest minimum, or from the form with no hole, and r²SCAN's starts may include its result. In \"HSE06, relaxed\", levels and comparisons between sites take the lower of the two forms, unless that hole went over 4.2 Å away. Where it's over 0.1 eV the lower, those comparisons leave out the other methods' values that involve this charge, as a film's means always do. They leave out those values in every method where HSE06's hole didn't stay at the defect, and r²SCAN's lies over 0.2 eV above one that spread or went elsewhere. A formation energy has the Fermi level at the same method's conduction edge and has Kumagai and Oba's correction for a charge's images. A level (q/q′) is the Fermi level at which those charges' lowest forms tie. Unless they say otherwise, levels are counted from the same method's conduction edge in the perfect cell, with its atoms at rest, so a positive one is in the band. The valence edge is that cell's highest filled level, and a level under it means that the holes would rather be in the band. Two charges' forms may lie at different places, and what is calculated from both then includes the energy of that move. The edges are from a 2×2×2 mesh through Γ. Electrons that spread over more than a quarter of the atoms are the band's, and give no value. Atoms' charges and spins, lengths and harmonic wavenumbers are r²SCAN's, the last with all but the defect's own atoms held. A free energy adds the ideal gases, those atoms' modes and an O₂'s spin states, less the chosen O's three modes for each O of the film that those atoms include or replace, and no other change in the film's vibrations or edges. To see whether the glass itself had relaxed, each of r²SCAN's forms was undone and relaxed, which can miss a gain. A form one hop away wasn't, and may include one. It's the end of a hop that was recorded, and others may end lower. In, Ga and Zn count as bonded to O, F or N within 2.65, 2.35 and 2.5 Å, and to Cl within 0.35 more. Two anions are bonded within 2.1 Å, or 2.3 with Cl. A metal's count of O leaves out an added O₂. Its bond to O is broken or made if it passes that length by 0.15 Å on both sides. Coordinates are in Å from the middle of the defect's anions, or from the O that has most of a lone hole, as are a form's distances to the chosen site and to other forms. The film's change leaves out any atom that is added or taken out, with its bonds.", "film's_making": "The film is modelled by 8 cubic, periodic and stoichiometric cells of 180 atoms, with no surface and no hydrogen of their own. A learned potential cooled each from a melt, at 10 K/ps from 1,900 to 700 K, at no pressure. r²SCAN relaxed the cells to zero pressure, though a cube keeps a shear stress of about 1 GPa, and aged them: it put a vacancy (neutral, and +2) or a proton at each O, or a hydride beside each metal atom, relaxed, undid that and relaxed again, and kept any form that was over 0.04 eV lower with no O–O or metal–metal bond. A wider search can still find lower ones. A sputtered or ALD film isn't made so, and its structure may differ.", "known_errors": "At 30 sites of ten such defects in three compositions, r²SCAN's search was repeated with up to twice the starts and other random shakes. Of their 55 forms, 51 kept their energy within 0.05 eV. The other four differed by 0.3 to 0.5 eV (20 to 35% of r²SCAN's mean gap), two each way, so a search can miss a lower form. In cells four times as large, relaxed again in r²SCAN at the lower cutoff and with no new search, 55 formation energies moved by 0.13 eV, and 39 levels by 0.12 (root mean squares; both about 9% of that gap). Those of charged added O, of two holes and of two trapped electrons moved by up to 0.5. One lone hole spread further there. At the same structures, 16 r²SCAN levels differed in VASP by 0.04 eV, and 47 formation energies by 0.08 (root mean squares; 3 and 6% of that gap). From each method's conduction edge, 27 two-electron levels of added O, and of N, F or Cl in an O's place, lay on average 0.60 eV higher in r²SCAN than in the RPA with G₀W₀'s edge, and 0.42 higher in HSE06 (20 and 14% of G₀W₀'s gap). DD-PBE0's and HISS's differed from the RPA's by 2 and 4% of it (root mean squares).", "lab_check": "No energy or level of this defect in an amorphous film was compared with a measurement, so those and their trends with composition are unchecked. We found no sound measured energy of a peroxide of In, Ga or Zn. In crystals, the enthalpies of making Li₂O₂, SrO₂ and BaO₂ from their metals' oxides and O₂ were compared with measured ones, at 298 K and with r²SCAN's harmonic modes. HSE06's were too high by 0.29 eV for each added O (a root mean square; 49% of their size), which misses our bar of 0.2 eV, DD-PBE0's by 49%, HISS's by 41% and r²SCAN's by 27%. HSE06's changes between metals were off by 17% of the measured changes, within our bar of 50%. In crystalline β-Ga₂O₃ a spin resonance is put down to a hole that traps itself on one O, though that is disputed. r²SCAN's search found none there, which is a miss. HSE06's direct relaxation was added after that, and so doesn't count, but traps one, with its level 0.14 eV (3% of the gap) over the valence edge. HSE06's gap of amorphous InGaZnO₄ is 21% under measured ones, and DD-PBE0's and HISS's are 8 to 9% over.", "cell": {"atoms": "In48 Ga24 O108", "side_Å": 13.19, "film's_density_g/cm³": 6.44}, "site": "cell 4, site 146, an O that was chosen for having the largest share of its cell's highest filled level in r²SCAN", "that_O_in_the_perfect_film": {"its_metals_(and_how_many_O_each_has)": "Ga at 1.86 Å (5 O), Ga at 1.87 Å (6 O), In at 2.15 Å (6 O)", "Bader_charge_e": -1.29, "electron's_potential_energy_over_the_mean_at_O_eV": 0.44, "atoms_within_3.5_Å_of_it_xyz": "O 0.00 0.00 0.00; Ga 1.11 -1.25 0.81; Ga 0.40 1.40 -1.17; In -1.96 -0.67 -0.58; O -1.02 0.45 -2.25; O -0.51 -1.44 2.01; O 2.47 -0.01 1.29; O -0.71 -2.28 -1.56; O -0.78 1.75 2.11; O 1.58 0.10 -2.41; Ga -1.72 0.16 2.36; O 1.90 2.31 -0.26; O 2.00 -2.14 -0.84; Ga -0.06 -1.04 -2.91; O -2.98 0.36 0.94; O -0.68 3.00 -0.72"}, "cell's_gap_eV": {"r²SCAN": 1.5, "HSE06": 2.51, "DD-PBE0": 3.29, "HISS": 3.47, "HSE06, relaxed": 2.59}, "calculated_static_permittivity_in_the_correction": 14.8, "charges": [{"charge": "+2", "starting_structures": "49", "it_is": "a peroxide ion", "bonds": ["O–O at 1.475 Å"], "its_anions": [{"atom": "O", "its_metals_(and_how_many_O_each_has)": "Ga at 1.92 Å (5 O), Ga at 2.19 Å (5 O)", "Bader_charge_e": -0.73}, {"atom": "O", "its_metals_(and_how_many_O_each_has)": "Ga at 2.00 Å (5 O), Ga at 2.01 Å (5 O)", "Bader_charge_e": -0.69}], "from_the_chosen_site_Å": 2.18, "film's_change": {"furthest_move": "O by 1.65 Å", "move_over_0.5_Å": "2 O, 2 Ga and 1 In", "bonds_broken": "4 In–O and 3 Ga–O", "bonds_made": "4 In–O and 2 Ga–O"}, "atoms_within_3.5_Å_xyz": "O -0.12 0.22 0.69; O 0.12 -0.22 -0.69; Ga -0.99 1.87 0.24; Ga 1.81 -1.24 -0.29; Ga -1.63 -1.04 -1.23; O 0.55 -2.24 0.82; O -2.44 0.53 -0.31; Ga -0.27 -1.26 2.30; Ga 1.71 1.27 1.78; O 2.76 0.13 0.75; O 0.43 2.55 1.44; O -0.72 2.52 -1.52; O 0.86 0.11 3.00; O -0.51 -2.34 -2.01; O -2.23 -2.25 0.12; O 2.68 -0.65 -1.80; O 2.16 2.47 -0.93", "its_own_atoms'_wavenumbers_cm⁻¹": [891, 560, 487, 375, 351, 215], "formation_energy_eV": {"r²SCAN": 2.42, "HSE06": 2.62, "DD-PBE0": 3.3, "HISS": 3.44, "HSE06, relaxed": 2.72}, "of_which_the_images'_correction_in_r²SCAN_eV": 0.31}, {"charge": "+1", "starting_structures": "11", "atoms_with_at_least_0.1_of_the_hole's_spin": [{"atom": "O", "its_metals_(and_how_many_O_each_has)": "Ga at 1.97 Å (5 O), Ga at 2.08 Å (6 O), In at 2.27 Å (6 O)", "Bader_charge_e": -0.89, "spin": 0.63}, {"atom": "O", "its_metals_(and_how_many_O_each_has)": "Ga at 1.92 Å (5 O), In at 2.09 Å (5 O), In at 2.13 Å (6 O)", "Bader_charge_e": -1.15, "spin": 0.21, "from_the_first_Å": 2.36}], "from_the_chosen_site_Å": 0.18, "film's_change": {"furthest_move": "Ga by 1.02 Å", "move_over_0.5_Å": "2 Ga and 2 In", "bonds_broken": "2 In–O and 2 Ga–O", "bonds_made": "3 In–O and 2 Ga–O"}, "atoms_within_3.5_Å_xyz": "O 0.00 0.00 0.00; Ga 1.09 -1.42 0.82; Ga 0.57 1.42 -1.41; In -2.02 -0.83 -0.59; O -0.62 1.34 1.84; O -1.07 0.37 -2.18; O -0.57 -1.65 1.92; O 1.50 -0.10 -2.23; O 2.41 -0.14 1.35; O 1.91 2.19 -0.23; O -0.79 -2.38 -1.51; Ga -1.78 -0.10 2.33; Ga -0.05 -1.13 -2.84; O 1.91 -2.30 -0.75; O -0.58 2.98 -0.80; O -3.04 0.16 0.94; Ga 3.26 1.07 0.26", "formation_energy_eV": {"r²SCAN": 1.39, "HSE06": 1.74, "DD-PBE0": 2.09, "HISS": 2.22, "HSE06, relaxed": 1.78}, "of_which_the_images'_correction_in_r²SCAN_eV": 0.08, "the_hole_as_it_relaxed_in_HSE06_directly,_with_that_method's_lengths_and_spins": {"atoms_with_at_least_0.1_of_the_hole's_spin": [{"atom": "O", "its_metals_(and_how_many_O_each_has)": "Ga at 1.98 Å (5 O), Ga at 2.13 Å (6 O), In at 2.29 Å (6 O)", "spin": 0.75}, {"atom": "O", "its_metals_(and_how_many_O_each_has)": "Ga at 1.90 Å (5 O), In at 2.06 Å (5 O), In at 2.11 Å (6 O)", "spin": 0.12, "from_the_first_Å": 2.44}], "from_the_chosen_site_Å": 0.15, "from_the_other_charges'_forms_Å": {"+2": 2.2}, "film's_change": {"furthest_move": "Ga by 1.01 Å", "move_over_0.5_Å": "2 Ga and 2 In", "bonds_broken": "2 In–O and 3 Ga–O", "bonds_made": "3 In–O and 2 Ga–O"}, "formation_energy_eV": {"HSE06, relaxed": 1.78}}}], "between_the_charges'_forms_in_r²SCAN_Å": {"+2 and +1": 2.1}, "levels_from_the_conduction_edge_eV": {"(+2/0)": {"r²SCAN": -1.21, "HSE06": -1.31, "DD-PBE0": -1.65, "HISS": -1.72, "HSE06, relaxed": -1.36}, "(+2/+1)": {"r²SCAN": -1.03, "HSE06": -0.88, "DD-PBE0": -1.22, "HISS": -1.22, "HSE06, relaxed": -0.94}, "(+1/0)": {"r²SCAN": -1.39, "HSE06": -1.74, "DD-PBE0": -2.09, "HISS": -2.22, "HSE06, relaxed": -1.78}}, "those_levels_over_the_valence_edge_eV": {"(+2/0)": {"r²SCAN": 0.29, "HSE06": 1.2, "DD-PBE0": 1.64, "HISS": 1.75, "HSE06, relaxed": 1.23}, "(+2/+1)": {"r²SCAN": 0.47, "HSE06": 1.63, "DD-PBE0": 2.07, "HISS": 2.25, "HSE06, relaxed": 1.65}, "(+1/0)": {"r²SCAN": 0.11, "HSE06": 0.77, "DD-PBE0": 1.21, "HISS": 1.26, "HSE06, relaxed": 0.81}}, "correlation_energy_U,_the_second_electron's_level_less_the_first's_eV": {"r²SCAN": -0.36, "HSE06": -0.86, "DD-PBE0": -0.87, "HISS": -0.99, "HSE06, relaxed": -0.84}, "notes": ["At charge +1, the film doesn't go back once the defect is undone, but in r²SCAN stays 0.32 eV over where it began."], "note_on_the_runs": "A run of rough relaxations has up to four, with the time of all and the steps of the longest.", "run_times": ["rough r²SCAN relaxations of a search, in our DFT code, 32 runs (180 atoms): 78 to 2,399 s each on 4 vCPUs (AMD EPYC, Intel Xeon).", "relaxations with a learned potential, and not DFT (180 atoms): 9 s on one shared H100.", "r²SCAN relaxation and single point, in our DFT code, 4 runs (180 atoms): 190 to 719 s each on 8 vCPUs (AMD EPYC, Intel Xeon).", "single points in HSE06, DD-PBE0, HISS, with the search for lower states, in our DFT code, 2 runs (180 atoms): 50 to 132 s each on one H100.", "HSE06 relaxation and single point, in our DFT code, 3 runs (180 atoms): 28 to 62 s each on one H100.", "r²SCAN force constants by finite differences, in our DFT code, 2 runs (180 atoms): 250 to 780 s each on 8 vCPUs (AMD EPYC, Intel Xeon).", "r²SCAN relaxation and single point, in our DFT code (180 atoms): 13 s on one H200.", "rough r²SCAN relaxations of a search, in our DFT code (180 atoms): 8 s on one H200.", "single points in HSE06, DD-PBE0, HISS, with the search for lower states, in our DFT code (180 atoms): 53 s on one H200.", "HSE06 relaxation and single point, in our DFT code (180 atoms): 27 s on one H200.", "single points in r²SCAN, HSE06, DD-PBE0, HISS, with the search for lower states, in our DFT code (180 atoms): 131 s on one H200.", "single points in HSE06, with the search for lower states, in our DFT code (180 atoms): 43 s on one H200."]}